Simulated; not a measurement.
{"series": "recombinative desorption, as the reaction changes (crystal: Ge; face: (110); cover of the other sites: H; site: two bonded surface atoms)", "what_changes": "the reaction", "about": "These values are gathered from the members' own records, and the series may have further members that aren't given here. A pair of members is compared in the methods that have both. The methods disagree on it if two put it in opposite orders, each by more than any stated margin, and it's otherwise too close to tell if one is within that margin. Signs are counted likewise. A percentage is null where the mean size is within the margin. Agreement between methods doesn't show that they're right.", "quantities": [{"quantity": "the barrier from the lowest earlier minimum on the surface to the saddle, in eV", "methods_and_checks": ["Plane-wave PAW DFT on slabs in the DFT code, with no zero-point terms. A learned potential proposed the structures, r²SCAN+rVV10 converged them, and any other method is a single point on those. This sort of step missed our check against measurements. Against 6 measured barriers to the desorption of H₂ from Si, Ge and diamond, and of HCl and HBr from Ge, with zero-point terms added and the lowest of our mechanisms for each, r²SCAN+rVV10 was off by 0.33 eV on average (15% of their mean size), and too high in 4. On the same structures the error was 0.34 eV (15%) in HSE06-D3(BJ), 0.43 eV (19%) in rev-vdW-DF2, 0.49 eV (21%) in RPBE. Of 8 differences over 0.3 eV between those cases, r²SCAN+rVV10 had the right sign in 8, and was off by 0.63 eV (39%) on average. Most of the references rest on desorption peaks with an assumed prefactor, and are uncertain by about 15%. The largest misses, on diamond, are each for one mechanism. RPBE has no dispersion term, so can put a state that dispersion binds, as it does a large adsorbed molecule, far too high. The methods' agreement is therefore also counted without it. A value “on a cluster” is a hybrid's on the slab, corrected to the named method on a cluster that is cut from it, and so isn't independent of that hybrid's."], "members": [{"member": "Br* + H* → HBr(g), at two bonded surface atoms (Ge–Br and Ge–H)", "r²SCAN+rVV10": 2.02, "CCSD(T) on a cluster": 2.14, "HSE06-D3(BJ)": 2.02, "rev-vdW-DF2": 1.68, "RPBE": 1.65, "ωB97M-V on a cluster": 2.15}, {"member": "CH₃* + H* → CH₄(g), at two bonded surface atoms (Ge–CH₃ and Ge–H)", "note": "Its own record lists a doubt.", "r²SCAN+rVV10": 2.55, "CCSD(T) on a cluster": 2.81, "HSE06-D3(BJ)": 2.61, "rev-vdW-DF2": 2.27, "RPBE": 2.33, "ωB97M-V on a cluster": 2.84}, {"member": "Cl* + H* → HCl(g), at two bonded surface atoms (Ge–Cl and Ge–H)", "r²SCAN+rVV10": 2.0, "CCSD(T) on a cluster": 2.21, "HSE06-D3(BJ)": 2.04, "rev-vdW-DF2": 1.74, "RPBE": 1.74, "ωB97M-V on a cluster": 2.22}, {"member": "F* + H* → HF(g), at two bonded surface atoms (Ge–F and Ge–H)", "r²SCAN+rVV10": 2.09, "CCSD(T) on a cluster": 2.31, "HSE06-D3(BJ)": 2.16, "rev-vdW-DF2": 1.88, "RPBE": 1.97, "ωB97M-V on a cluster": 2.28}, {"member": "H* + H* → H₂(g), at two bonded surface atoms (Ge–H and Ge–H)", "r²SCAN+rVV10": 2.46, "CCSD(T) on a cluster": 2.7, "HSE06-D3(BJ)": 2.52, "rev-vdW-DF2": 2.13, "RPBE": 2.18, "ωB97M-V on a cluster": 2.86}, {"member": "I* + H* → HI(g), at two bonded surface atoms (Ge–I and Ge–H)", "r²SCAN+rVV10": 2.01, "CCSD(T) on a cluster": 2.1, "HSE06-D3(BJ)": 2.02, "rev-vdW-DF2": 1.67, "RPBE": 1.68, "ωB97M-V on a cluster": 2.12}], "agreement": {"margin": 0.03, "all methods but CCSD(T) on a cluster and RPBE and ωB97M-V on a cluster": {"on_each_member's_sign": {"agree": 6, "disagree": 0}, "on_each_pair's_order": {"agree": 12, "disagree": 0, "too_close_to_tell": 3}}, "all methods": {"on_each_member's_sign": {"agree": 6, "disagree": 0}, "on_each_pair's_order": {"agree": 11, "disagree": 0, "too_close_to_tell": 4}}, "HSE06-D3(BJ) against r²SCAN+rVV10": {"on_each_member's_sign": {"agree": 6, "disagree": 0}, "on_each_pair's_order": {"agree": 12, "disagree": 0, "too_close_to_tell": 3}, "mean_difference": 0.04, "mean_absolute_difference_as_percent_of_the_mean_size": 1.8, "mean_absolute_difference_in_changes_between_members_as_percent_of_their_mean_size": 12.5}, "rev-vdW-DF2 against r²SCAN+rVV10": {"on_each_member's_sign": {"agree": 6, "disagree": 0}, "on_each_pair's_order": {"agree": 12, "disagree": 0, "too_close_to_tell": 3}, "mean_difference": -0.293, "mean_absolute_difference_as_percent_of_the_mean_size": 13.4, "mean_absolute_difference_in_changes_between_members_as_percent_of_their_mean_size": 22.5}, "CCSD(T) on a cluster against r²SCAN+rVV10": {"on_each_member's_sign": {"agree": 6, "disagree": 0}, "on_each_pair's_order": {"agree": 12, "disagree": 0, "too_close_to_tell": 3}, "mean_difference": 0.19, "mean_absolute_difference_as_percent_of_the_mean_size": 8.7, "mean_absolute_difference_in_changes_between_members_as_percent_of_their_mean_size": 29.3}, "RPBE against r²SCAN+rVV10": {"on_each_member's_sign": {"agree": 6, "disagree": 0}, "on_each_pair's_order": {"agree": 12, "disagree": 0, "too_close_to_tell": 3}, "mean_difference": -0.263, "mean_absolute_difference_as_percent_of_the_mean_size": 12.0, "mean_absolute_difference_in_changes_between_members_as_percent_of_their_mean_size": 38.4}, "ωB97M-V on a cluster against r²SCAN+rVV10": {"on_each_member's_sign": {"agree": 6, "disagree": 0}, "on_each_pair's_order": {"agree": 11, "disagree": 0, "too_close_to_tell": 4}, "mean_difference": 0.223, "mean_absolute_difference_as_percent_of_the_mean_size": 10.2, "mean_absolute_difference_in_changes_between_members_as_percent_of_their_mean_size": 47.0}}}, {"quantity": "the largest rise on the whole way from the reactants to the products, any desorption included, in eV", "methods_and_checks": ["Plane-wave PAW DFT on slabs in the DFT code, with no zero-point terms. A learned potential proposed the structures, r²SCAN+rVV10 converged them, and any other method is a single point on those. This sort of step missed our check against measurements. Against 6 measured barriers to the desorption of H₂ from Si, Ge and diamond, and of HCl and HBr from Ge, with zero-point terms added and the lowest of our mechanisms for each, r²SCAN+rVV10 was off by 0.33 eV on average (15% of their mean size), and too high in 4. On the same structures the error was 0.34 eV (15%) in HSE06-D3(BJ), 0.43 eV (19%) in rev-vdW-DF2, 0.49 eV (21%) in RPBE. Of 8 differences over 0.3 eV between those cases, r²SCAN+rVV10 had the right sign in 8, and was off by 0.63 eV (39%) on average. Most of the references rest on desorption peaks with an assumed prefactor, and are uncertain by about 15%. The largest misses, on diamond, are each for one mechanism. RPBE has no dispersion term, so can put a state that dispersion binds, as it does a large adsorbed molecule, far too high. The methods' agreement is therefore also counted without it. A value “on a cluster” is a hybrid's on the slab, corrected to the named method on a cluster that is cut from it, and so isn't independent of that hybrid's."], "members": [{"member": "Br* + H* → HBr(g), at two bonded surface atoms (Ge–Br and Ge–H)", "r²SCAN+rVV10": 2.3, "CCSD(T) on a cluster": 2.34, "HSE06-D3(BJ)": 2.35, "rev-vdW-DF2": 1.87, "RPBE": 1.65, "ωB97M-V on a cluster": 2.38}, {"member": "CH₃* + H* → CH₄(g), at two bonded surface atoms (Ge–CH₃ and Ge–H)", "note": "Its own record lists a doubt.", "r²SCAN+rVV10": 2.55, "CCSD(T) on a cluster": 2.81, "HSE06-D3(BJ)": 2.61, "rev-vdW-DF2": 2.27, "RPBE": 2.33, "ωB97M-V on a cluster": 2.84}, {"member": "Cl* + H* → HCl(g), at two bonded surface atoms (Ge–Cl and Ge–H)", "r²SCAN+rVV10": 2.13, "CCSD(T) on a cluster": 2.21, "HSE06-D3(BJ)": 2.13, "rev-vdW-DF2": 1.74, "RPBE": 1.74, "ωB97M-V on a cluster": 2.22}, {"member": "F* + H* → HF(g), at two bonded surface atoms (Ge–F and Ge–H)", "r²SCAN+rVV10": 2.09, "CCSD(T) on a cluster": 2.31, "HSE06-D3(BJ)": 2.16, "rev-vdW-DF2": 1.88, "RPBE": 1.97, "ωB97M-V on a cluster": 2.28}, {"member": "H* + H* → H₂(g), at two bonded surface atoms (Ge–H and Ge–H)", "r²SCAN+rVV10": 2.46, "CCSD(T) on a cluster": 2.7, "HSE06-D3(BJ)": 2.52, "rev-vdW-DF2": 2.13, "RPBE": 2.18, "ωB97M-V on a cluster": 2.86}, {"member": "I* + H* → HI(g), at two bonded surface atoms (Ge–I and Ge–H)", "r²SCAN+rVV10": 2.4, "CCSD(T) on a cluster": 2.5, "HSE06-D3(BJ)": 2.52, "rev-vdW-DF2": 1.96, "RPBE": 1.68, "ωB97M-V on a cluster": 2.52}], "agreement": {"margin": 0.03, "all methods but CCSD(T) on a cluster and RPBE and ωB97M-V on a cluster": {"on_each_member's_sign": {"agree": 6, "disagree": 0}, "on_each_pair's_order": {"agree": 12, "disagree": 1, "too_close_to_tell": 2}}, "all methods": {"on_each_member's_sign": {"agree": 6, "disagree": 0}, "on_each_pair's_order": {"agree": 7, "disagree": 5, "too_close_to_tell": 3}}, "HSE06-D3(BJ) against r²SCAN+rVV10": {"on_each_member's_sign": {"agree": 6, "disagree": 0}, "on_each_pair's_order": {"agree": 13, "disagree": 0, "too_close_to_tell": 2}, "mean_difference": 0.06, "mean_absolute_difference_as_percent_of_the_mean_size": 2.6, "mean_absolute_difference_in_changes_between_members_as_percent_of_their_mean_size": 19.5}, "rev-vdW-DF2 against r²SCAN+rVV10": {"on_each_member's_sign": {"agree": 6, "disagree": 0}, "on_each_pair's_order": {"agree": 13, "disagree": 1, "too_close_to_tell": 1}, "mean_difference": -0.347, "mean_absolute_difference_as_percent_of_the_mean_size": 14.9, "mean_absolute_difference_in_changes_between_members_as_percent_of_their_mean_size": 49.0}, "CCSD(T) on a cluster against r²SCAN+rVV10": {"on_each_member's_sign": {"agree": 6, "disagree": 0}, "on_each_pair's_order": {"agree": 13, "disagree": 1, "too_close_to_tell": 1}, "mean_difference": 0.157, "mean_absolute_difference_as_percent_of_the_mean_size": 6.7, "mean_absolute_difference_in_changes_between_members_as_percent_of_their_mean_size": 50.1}, "RPBE against r²SCAN+rVV10": {"on_each_member's_sign": {"agree": 6, "disagree": 0}, "on_each_pair's_order": {"agree": 9, "disagree": 5, "too_close_to_tell": 1}, "mean_difference": -0.397, "mean_absolute_difference_as_percent_of_the_mean_size": 17.1, "mean_absolute_difference_in_changes_between_members_as_percent_of_their_mean_size": 129.8}, "ωB97M-V on a cluster against r²SCAN+rVV10": {"on_each_member's_sign": {"agree": 6, "disagree": 0}, "on_each_pair's_order": {"agree": 13, "disagree": 1, "too_close_to_tell": 1}, "mean_difference": 0.195, "mean_absolute_difference_as_percent_of_the_mean_size": 8.4, "mean_absolute_difference_in_changes_between_members_as_percent_of_their_mean_size": 67.0}}}, {"quantity": "the reaction energy, in eV", "methods_and_checks": ["Plane-wave PAW DFT on slabs in the DFT code, with no zero-point terms. A learned potential proposed the structures, r²SCAN+rVV10 converged them, and any other method is a single point on those. This sort of step missed our check against measurements. Against 6 measured barriers to the desorption of H₂ from Si, Ge and diamond, and of HCl and HBr from Ge, with zero-point terms added and the lowest of our mechanisms for each, r²SCAN+rVV10 was off by 0.33 eV on average (15% of their mean size), and too high in 4. On the same structures the error was 0.34 eV (15%) in HSE06-D3(BJ), 0.43 eV (19%) in rev-vdW-DF2, 0.49 eV (21%) in RPBE. Of 8 differences over 0.3 eV between those cases, r²SCAN+rVV10 had the right sign in 8, and was off by 0.63 eV (39%) on average. Most of the references rest on desorption peaks with an assumed prefactor, and are uncertain by about 15%. The largest misses, on diamond, are each for one mechanism. RPBE has no dispersion term, so can put a state that dispersion binds, as it does a large adsorbed molecule, far too high. The methods' agreement is therefore also counted without it. A value “on a cluster” is a hybrid's on the slab, corrected to the named method on a cluster that is cut from it, and so isn't independent of that hybrid's."], "members": [{"member": "Br* + H* → HBr(g), at two bonded surface atoms (Ge–Br and Ge–H)", "r²SCAN+rVV10": 2.3, "CCSD(T) on a cluster": 2.34, "HSE06-D3(BJ)": 2.35, "rev-vdW-DF2": 1.87, "RPBE": 1.46, "ωB97M-V on a cluster": 2.38}, {"member": "CH₃* + H* → CH₄(g), at two bonded surface atoms (Ge–CH₃ and Ge–H)", "note": "Its own record lists a doubt.", "r²SCAN+rVV10": 0.99, "CCSD(T) on a cluster": 1.07, "HSE06-D3(BJ)": 1.02, "rev-vdW-DF2": 0.59, "RPBE": 0.21, "ωB97M-V on a cluster": 1.09}, {"member": "Cl* + H* → HCl(g), at two bonded surface atoms (Ge–Cl and Ge–H)", "r²SCAN+rVV10": 2.13, "CCSD(T) on a cluster": 2.13, "HSE06-D3(BJ)": 2.13, "rev-vdW-DF2": 1.72, "RPBE": 1.34, "ωB97M-V on a cluster": 2.19}, {"member": "F* + H* → HF(g), at two bonded surface atoms (Ge–F and Ge–H)", "r²SCAN+rVV10": 1.83, "CCSD(T) on a cluster": 1.71, "HSE06-D3(BJ)": 1.66, "rev-vdW-DF2": 1.4, "RPBE": 1.18, "ωB97M-V on a cluster": 1.82}, {"member": "H* + H* → H₂(g), at two bonded surface atoms (Ge–H and Ge–H)", "r²SCAN+rVV10": 1.39, "CCSD(T) on a cluster": 1.45, "HSE06-D3(BJ)": 1.42, "rev-vdW-DF2": 0.95, "RPBE": 0.83, "ωB97M-V on a cluster": 1.49}, {"member": "I* + H* → HI(g), at two bonded surface atoms (Ge–I and Ge–H)", "r²SCAN+rVV10": 2.4, "CCSD(T) on a cluster": 2.5, "HSE06-D3(BJ)": 2.52, "rev-vdW-DF2": 1.96, "RPBE": 1.49, "ωB97M-V on a cluster": 2.52}], "agreement": {"margin": 0.03, "all methods but CCSD(T) on a cluster and RPBE and ωB97M-V on a cluster": {"on_each_member's_sign": {"agree": 6, "disagree": 0}, "on_each_pair's_order": {"agree": 15, "disagree": 0}}, "all methods": {"on_each_member's_sign": {"agree": 6, "disagree": 0}, "on_each_pair's_order": {"agree": 14, "disagree": 0, "too_close_to_tell": 1}}, "HSE06-D3(BJ) against r²SCAN+rVV10": {"on_each_member's_sign": {"agree": 6, "disagree": 0}, "on_each_pair's_order": {"agree": 15, "disagree": 0}, "mean_difference": 0.01, "mean_absolute_difference_as_percent_of_the_mean_size": 3.6, "mean_absolute_difference_in_changes_between_members_as_percent_of_their_mean_size": 15.9}, "rev-vdW-DF2 against r²SCAN+rVV10": {"on_each_member's_sign": {"agree": 6, "disagree": 0}, "on_each_pair's_order": {"agree": 15, "disagree": 0}, "mean_difference": -0.425, "mean_absolute_difference_as_percent_of_the_mean_size": 23.1, "mean_absolute_difference_in_changes_between_members_as_percent_of_their_mean_size": 2.9}, "CCSD(T) on a cluster against r²SCAN+rVV10": {"on_each_member's_sign": {"agree": 6, "disagree": 0}, "on_each_pair's_order": {"agree": 15, "disagree": 0}, "mean_difference": 0.0267, "mean_absolute_difference_as_percent_of_the_mean_size": 3.6, "mean_absolute_difference_in_changes_between_members_as_percent_of_their_mean_size": 13.5}, "RPBE against r²SCAN+rVV10": {"on_each_member's_sign": {"agree": 6, "disagree": 0}, "on_each_pair's_order": {"agree": 14, "disagree": 0, "too_close_to_tell": 1}, "mean_difference": -0.755, "mean_absolute_difference_as_percent_of_the_mean_size": 41.0, "mean_absolute_difference_in_changes_between_members_as_percent_of_their_mean_size": 23.1}, "ωB97M-V on a cluster against r²SCAN+rVV10": {"on_each_member's_sign": {"agree": 6, "disagree": 0}, "on_each_pair's_order": {"agree": 15, "disagree": 0}, "mean_difference": 0.075, "mean_absolute_difference_as_percent_of_the_mean_size": 4.3, "mean_absolute_difference_in_changes_between_members_as_percent_of_their_mean_size": 7.8}}}]}